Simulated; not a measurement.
{"formula": "SrAl2", "space_group": "Imma", "property": "Seebeck coefficient against doping and temperature", "of": {"carriers": "holes"}, "method": {"name": "Boltzmann equation at a constant relaxation time, on HSE06's bands with spin–orbit coupling, as our own script fitted them to its levels and r²SCAN's", "program": "Our DFT code and BoltzTraP2 26.3.1", "known_error": "In our tests on five undoped semimetals at 300 K, it had the wrong sign in two, and missed the measured coefficients by 8 to 79 μV/K, while it gave another, Fe₂VAl, a false gap of about 1 eV. In later tests with our DFT code on ScAs and WSi₂, whose bands overlap by over 1 eV, it had the right signs, and missed their small coefficients by up to 7 μV/K. Our only test on a doped crystal whose bands overlap by over 0.1 eV in r²SCAN was Cu₃SbSe₄, which is really a semiconductor, and there it missed measured coefficients by up to 370 μV/K."}, "notes": ["Each mass is that of one parabolic band with as many holes and the same conductivity or Seebeck coefficient. Those are of the holes alone, and count the undoped crystal's own among them.", "The values without an axis are for grains of all orientations side by side.", "While one sign of carrier conducts, the coefficient depends on how the relaxation time changes with energy, and not on its length. The second set of values has scattering in proportion to the density of states, which in doped crystals missed measurements by more, nearly always falling short, and sometimes had the wrong sign. Among undoped semimetals it had the measured sign in CoSi, NbP, NbAs, TaAs and ScAs, but on r²SCAN's bands not in Fe₂VAl.", "Doping only moves the Fermi level in the static crystal's bands, which is crude at 10²¹ per cm³. Phonon drag and polarons are left out, and whether the crystal can be so doped or so heated isn't calculated."], "caution": "Some of these results are doubtful; see the notes after them.", "structure": {"cell": {"a": 4.805, "b": 7.934, "c": 7.906}, "sites": [["Sr", "4e", 0, 0.25, 0.0509], ["Al", "8h", 0, 0.0691, 0.6609]], "relaxed_in": "r²SCAN", "starting_structure": "a calculated one from the Materials Project"}, "values": {"seebeck_coefficient_microvolt_per_K": null}, "ground_state": {"method": "r²SCAN", "program": "our DFT code", "energy_above_hull_meV_per_atom": 0, "magnetic_order": "none"}, "notes_on_the_results": {"notes": ["The interpolation puts a band edge 66 meV beyond every calculated level, which is more than our check allows. So the figures are only a guide, and aren't counted as this crystal's values.", "The bands are r²SCAN's, corrected by a fit to HSE06's own levels at 80 k-points. Near the edges the fit misses a point that is left out of it by about 9 meV, on average.", "The bands have an overlap of 0.95 eV, against an overlap of 0.87 eV in r²SCAN with spin–orbit coupling. A narrow gap or an overlap can change much with the method, and these results with it.", "Within 0.3 eV of their top, the valence bands have maxima at the zone-boundary point k = (0, 1, 0) (one valley), at the zone-boundary point k = (0, 1, 0) (one valley, 0.16 eV lower) and at a point near k = (0.19, 0.91, 0.01) (4 valleys, 0.20 eV lower). Here k is in the reciprocal axes of the conventional cell. Valleys with a barrier of under 15 meV between them count as one.", "BoltzTraP2 interpolated the bands from 825 k-points that symmetry leaves distinct, and misses further points in and around the overlap by about 6 meV.", "If the real crystal has a gap, even HSE06 may leave it too narrow or closed, since the structure was relaxed without one, which can move the bonds that set it.", "The undoped crystal's own electrons and holes change the coefficient by 10 μV/K or more up to 10²⁰ per cm³ at 300 K, up to 10²¹ at 600 K and up to 10²¹ at 900 K, and the second set's often at heavier doping and lower temperature too. Those values, of which some even have their sign reversed, hang on the overlap, and on giving electrons and holes the same relaxation time.", "The undoped values hang on the overlap, and the coefficient above all on the assumption that electrons and holes have the same relaxation time. At 300, 600 and 900 K the two sets disagree even in its sign, so the bands alone don't settle it.", "The highest power factor is sought among the dopings of 10¹⁷ to 10²¹ per cm³ that give the coefficient the carriers' own sign, and leave the Fermi level within 0.5 eV of the overlap. At 300, 600 and 900 K it is still rising at one of those limits. At 300, 600 and 900 K its coefficient is under 100 μV/K in size, so the carriers' own conduction of heat would leave a poor thermoelectric.", "The remaining notes are on the crystal's structure and ground state.", "Only estimates put some other structures of this formula higher, so one may still be lower. They rest partly on a stored DFT result in VASP's r²SCAN, shifted by a fit to the scale of our DFT code's r²SCAN, and partly on a structure that a learned potential relaxed, and DFT didn't."]}, "run_times": {"this_property": ["Our DFT code, r²SCAN+SOC single point with band energies, 8 runs (6 atoms, 360 k-points): from 8 s (bands at 12 k-points) to 28 s (bands at 286 k-points) on 16 vCPUs (AMD EPYC), summing to 2.0 min.", "Gaussian-process model of a hybrid's correction to the bands, 4 runs: 1 to 2 s each on 4 vCPUs (Intel Xeon), summing to 5 s.", "Our DFT code, HSE06+SOC single point with band energies, 3 runs (6 atoms, 45 k-points, light settings): from 3.0 min (bands at 20 k-points) to 5.1 min (bands at 28 k-points) on 16 vCPUs (AMD EPYC), summing to 12 min.", "BoltzTraP2, band interpolation and Boltzmann transport (6 atoms, 8 bands, 825 irreducible k-points): 26 s on 4 vCPUs (Intel Xeon).", "BoltzTraP2, band interpolation and search for valleys (6 atoms, 8 bands, 825 irreducible k-points): 22 s on 4 vCPUs (Intel Xeon).", "Together these used 3.7 vCPU-hours."]}}